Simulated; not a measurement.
{"formula": "Ca3WO6", "space_group": "R-3", "property": "point defect", "of": {"defect": "La on Ca's site"}, "method": {"name": "HSE06 supercell at one k-point, with the atoms held where r²SCAN left them after a search in PBEsol, and corrected for its size", "program": "VASP 6.6.1, with our DFT code for the band gap and the permittivities, and pydefect 0.10.1 for the correction"}, "notes": ["Charges from +1 to −1 were calculated, in a supercell of 80 atoms whose images lie 11.0 Å apart. There, at one mean-value k-point, away from Γ, VASP relaxed ten defect structures with PBEsol, and then, with r²SCAN, the best at each charge that the defect held. A relaxation stops, often at its first step in the second functional, once it is predicted to gain under 4 meV more in the first or 8 meV in the second, and that gain is counted. One that runs out of steps may have up to 50 meV left. The size correction (after Kumagai and Oba) uses a static permittivity of 12.3 to 14.2 by axis.", "Only the nearest neighbours are listed, so longer bonds may be left out.", "In such a compound of W, HSE06's gap may be too wide as well as too narrow, and the levels' depths err with it.", "The remaining notes are on the crystal's structure and ground state.", "In a wide-gap oxide of Ti, V, Nb, Ta, Mo or W, the gap in r²SCAN is typically 0 to 15% below the measured edge of absorption, by our tests."], "caution": "Some of these results are doubtful; see the notes after them.", "values": {"host_band_gap_eV": 4.88, "stable_charges": [1, 0], "further_charges_may_be_stable": true, "transition_levels": [{"charges": "+1/0", "above_valence_band_eV": 4.11, "below_conduction_band_eV": 0.76}]}, "structure": {"cell": {"a": 9.358, "c": 10.968}, "sites": [["Ca", "18f", 0.0415, 0.2697, 0.2057], ["W", "3a", 0, 0, 0], ["W", "3b", 0, 0, 0.5], ["O", "18f", 0.0261, 0.1773, 0.896], ["O", "18f", 0.0275, 0.1852, 0.4039]], "relaxed_in": "r²SCAN", "starting_structure": "a calculated one from the Alexandria database"}, "ground_state": {"method": "r²SCAN", "program": "our DFT code", "energy_above_hull_meV_per_atom": 0, "magnetic_order": "none"}, "notes_on_the_results": {"notes": ["VASP then ran HSE06 on two of the defect's structures and on the perfect cell, with the atoms held. Those are the states that were stable in r²SCAN or might become so, with any other spin that lay lowest in PBEsol but that neither of the two could hold, and the hybrid hasn't tested any other charge. The valence-band top is the perfect cell's highest level, moved by r²SCAN's step from its k-point to the true top, and the gap of 4.9 eV is HSE06's by our DFT code. These values leave out spin–orbit coupling, which narrows the ground state's gap by 0.07 eV.", "As the Fermi level rises through the gap, the defect's charge goes from +1 to 0. (+1/0) lies 4.11 eV above the valence-band top and 0.76 eV below the conduction-band bottom. No negative state was found to be stable in the gap (but no starting structure put a second electron into the first one's distortion).", "Counting from the valence-band top, the study from r²SCAN's energies, in the same gap, has (+1/0) at 3.75 eV. That study's energy at a charge of 0 isn't plain r²SCAN's, whose self-interaction tends to spread a carrier. The trapped electron's energy is taken from its orbital, as calculated in the same structure without that carrier.", "At a charge of +1, it has 6 O at 2.32 to 2.43 Å, where Ca had 6 O at 2.29 to 2.44 Å. At a charge of 0, with one unpaired electron and 82% of the atoms' spin on one W, it has 6 O at 2.34 to 2.47 Å, where Ca had 6 O at 2.29 to 2.44 Å.", "With self-interaction taken out, the study in r²SCAN traps an electron 1.12 eV from the conduction-band bottom, at a charge of 0. Methods can differ by half an eV or more on such a carrier, even on one structure.", "Where La has a partly filled d or f shell, its levels are less sure, since its structures and spins come from semilocal functionals, and a hybrid too can misplace such a shell. At a charge of −1 the extra electrons spread widely from each of the search's usual starting structures that settled in PBEsol, whose conduction band lies too low. So four distorted starting structures were relaxed again at a k-point where that band lies 0.10 eV higher. None gave a settled structure with those electrons localised in the gap. A DX centre isn't ruled out."], "on_the_method": {"known_error": "Twenty donors' levels were 0.13 eV from measured ones on average, but the eight deeper than 0.1 eV were 0.3 off and the worst 1.2."}}, "run_times": {"this_property": ["Our DFT code, r²SCAN single point (20 atoms, 54 k-points): 12 s on 4 vCPUs (AMD EPYC).", "Our DFT code, HSE06 single point with band energies (20 atoms, 3×3×3 k-mesh, bands at 2 k-points): 48 s on 16 vCPUs (AMD EPYC).", "Our DFT code, r²SCAN single point with band energies (20 atoms, 81 k-points, bands at 4 k-points): 12 s on 4 vCPUs (AMD EPYC).", "Our DFT code, r²SCAN DFPT Γ-point phonons, permittivity and Born charges with their ground state (20 atoms, 54 k-points, further k-points of its own for the field's response): 42 s on 16 vCPUs (AMD EPYC).", "pydefect, finite-size charge corrections, 18 runs: 2 to 4 s each on 4 vCPUs, summing to 55 s.", "Its runs, timed or not, include those on the perfect crystal, and the semilocal search for the defect's structures."]}}